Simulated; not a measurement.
{"conductor": "OsSi (CsCl type)", "space_group": "Pm-3m (221)", "shape": "a free-standing (110) film", "atoms_in_the_bare_cut's_repeat": "Os4Si4", "nominal_thickness_nm_at_r²SCAN's_lattice": 0.83, "series": ["The (110) films of OsSi (CsCl type)"], "about": "The ballistic conductance counts the channels that are open along the current, with the atoms at rest. It's the most that this perfect periodic structure could pass, with ideal contacts, and isn't a resistivity: a real line conducts far less once it's longer than a mean free path, and roughness can scatter its surface's states most.", "method": "Plane-wave PAW DFT in VASP, in r²SCAN, PBEsol, RPBE and PBEsol+SOC, at 450 eV, with the datasets Si and Os, about 15 Å of vacuum and no dipole correction. The structure is r²SCAN's, and in PBEsol and RPBE it's scaled evenly to that method's own bulk volume, without being relaxed again. PBEsol+SOC adds spin–orbit coupling to PBEsol's converged potential, without further self-consistency. The self-consistent run, which gives the work function, has a Gaussian smearing of 0.06 eV, and k-points that span 60 Å or more. In its fixed potential we took the bands and their slopes at 3652 k-points in r²SCAN, on a mesh that is 4 times as fine near the Fermi level. Our own script then continued each level linearly across its cell of that mesh, found the chemical potential at 300 K, and averaged the number of open channels over the electrons' energies. The bulk's values are calculated likewise, along the same direction. The nominal thickness is that of a layer that holds the conductor's atoms at the bulk's mean volume for an atom. The excess energy is at 0 K, over as much of the bulk crystal as its atoms make. 1 fΩ m² is 10⁻¹⁵ Ω m², and one quantum is 77.5 µS.", "structure_found_by": "It's a flat cut through the crystal. It keeps r²SCAN's bulk lattice along its plane, in the shortest repeat. PBEsol relaxed all its atoms, both as cut and from a shaken start with no symmetry. The shaken one ended 0.052 eV lower, and r²SCAN then relaxed that. Longer repeats and other packings weren't searched, so it needn't be the lowest form, and a real film might reconstruct or break up. r²SCAN's relaxation has 0.1 eV of smearing, and k-points that span 40 Å or more. With those it also tried a start with parallel moments and one with mixed signs. No moment of 0.1 μB stayed that lowers the cell by 3 meV, so the final runs start with no spin.", "tests": "Our sums gave free electrons' exact conductance within 1% in one, two and three dimensions, but they can miscount at a node or a small gap, usually upwards, unless the mesh there is very fine. Several metals' bulk conductances are within about 1% of those that a second code, our DFT code, gave by another method, and CoSi's and CuAl2's within 3%. A finer mesh moved most tested bulks' by at most about 1%. In seven films, of Cu, Ru, Mo, NiAl, MoP, CoSi and NbAs, a cutoff of 600 eV, 5 Å more vacuum, denser k-points or a finer mesh for the bands moved r²SCAN's conductance by at most 1.1%, its excess energy by 0.4% and its work function by 0.03 eV (0.7%). ", "lab_check": "The conductance hasn't been checked against measurements. The work functions missed our check, on 24 clean faces of ten elements, in films of 1.5 nm or more, against Derry, Kern and Worth's recommended values (as arXiv:1902.07811 quotes them). On average r²SCAN's were 0.28 eV (5.9%) off, PBEsol's 0.20 eV (4.2%) and RPBE's 0.41 eV (8.7%), mostly too low, where our mark was 5%. Their changes between faces were 38 to 43% off, against a mark of 35%, though about 89% had the right sign.", "results": {"r²SCAN": {"ballistic_conductance_along": {"[001]": {"in_quanta_of_2e2_over_h_per_nm_of_width": 8.25, "per_area_of_the_cross_section_per_fOhm_m2": 0.769, "the_bulk's_per_fOhm_m2": 0.434, "over_the_bulk's": 1.77, "quanta_with_the_chemical_potential_shifted_by_eV": {"-0.2": 8.12, "-0.1": 7.85, "+0.1": 8.6, "+0.2": 8.35}, "conductivity_over_the_bulk's_if_all_states_had_one_lifetime": 1.07}, "[1-10]": {"in_quanta_of_2e2_over_h_per_nm_of_width": 6.65, "per_area_of_the_cross_section_per_fOhm_m2": 0.619, "the_bulk's_per_fOhm_m2": 0.457, "over_the_bulk's": 1.36, "quanta_with_the_chemical_potential_shifted_by_eV": {"-0.2": 6.71, "-0.1": 6.71, "+0.1": 5.77, "+0.2": 5.26}, "conductivity_over_the_bulk's_if_all_states_had_one_lifetime": 0.801}}, "density_of_states_at_the_chemical_potential_per_eV_and_atom_of_the_conductor": 0.391, "the_bulk's_density_of_states": 0.127, "work_function_eV": 5.05, "excess_energy_eV_per_atom": 0.357, "excess_energy_per_nominal_surface_J_m2": 1.87}, "PBEsol": {"lengths_scaled_by": 0.9995, "ballistic_conductance_along": {"[001]": {"in_quanta_of_2e2_over_h_per_nm_of_width": 8.22, "per_area_of_the_cross_section_per_fOhm_m2": 0.767, "the_bulk's_per_fOhm_m2": 0.445, "over_the_bulk's": 1.72, "quanta_with_the_chemical_potential_shifted_by_eV": {"-0.2": 8.59, "-0.1": 8.01, "+0.1": 8.76, "+0.2": 8.31}, "conductivity_over_the_bulk's_if_all_states_had_one_lifetime": 1.01}, "[1-10]": {"in_quanta_of_2e2_over_h_per_nm_of_width": 6.79, "per_area_of_the_cross_section_per_fOhm_m2": 0.633, "the_bulk's_per_fOhm_m2": 0.47, "over_the_bulk's": 1.35, "quanta_with_the_chemical_potential_shifted_by_eV": {"-0.2": 6.82, "-0.1": 6.82, "+0.1": 6.1, "+0.2": 5.23}, "conductivity_over_the_bulk's_if_all_states_had_one_lifetime": 0.761}}, "density_of_states_at_the_chemical_potential_per_eV_and_atom_of_the_conductor": 0.408, "the_bulk's_density_of_states": 0.135, "work_function_eV": 5.11, "excess_energy_eV_per_atom": 0.394, "excess_energy_per_nominal_surface_J_m2": 2.07}, "RPBE": {"lengths_scaled_by": 1.0104, "ballistic_conductance_along": {"[001]": {"in_quanta_of_2e2_over_h_per_nm_of_width": 8.12, "per_area_of_the_cross_section_per_fOhm_m2": 0.749, "the_bulk's_per_fOhm_m2": 0.456, "over_the_bulk's": 1.64, "quanta_with_the_chemical_potential_shifted_by_eV": {"-0.2": 8.38, "-0.1": 7.83, "+0.1": 8.56, "+0.2": 8.19}, "conductivity_over_the_bulk's_if_all_states_had_one_lifetime": 0.959}, "[1-10]": {"in_quanta_of_2e2_over_h_per_nm_of_width": 6.68, "per_area_of_the_cross_section_per_fOhm_m2": 0.616, "the_bulk's_per_fOhm_m2": 0.481, "over_the_bulk's": 1.28, "quanta_with_the_chemical_potential_shifted_by_eV": {"-0.2": 6.78, "-0.1": 6.74, "+0.1": 5.84, "+0.2": 5.15}, "conductivity_over_the_bulk's_if_all_states_had_one_lifetime": 0.722}}, "density_of_states_at_the_chemical_potential_per_eV_and_atom_of_the_conductor": 0.429, "the_bulk's_density_of_states": 0.145, "work_function_eV": 4.89, "excess_energy_eV_per_atom": 0.31, "excess_energy_per_nominal_surface_J_m2": 1.59}, "PBEsol+SOC": {"lengths_scaled_by": 0.9995, "ballistic_conductance_along": {"[001]": {"in_quanta_of_2e2_over_h_per_nm_of_width": 8.63, "per_area_of_the_cross_section_per_fOhm_m2": 0.805, "the_bulk's_per_fOhm_m2": 0.355, "over_the_bulk's": 2.27, "quanta_with_the_chemical_potential_shifted_by_eV": {"-0.2": 7.39, "-0.1": 8.54, "+0.1": 8.13, "+0.2": 8.12}, "conductivity_over_the_bulk's_if_all_states_had_one_lifetime": 1.48}, "[1-10]": {"in_quanta_of_2e2_over_h_per_nm_of_width": 5.9, "per_area_of_the_cross_section_per_fOhm_m2": 0.55, "the_bulk's_per_fOhm_m2": 0.342, "over_the_bulk's": 1.61, "quanta_with_the_chemical_potential_shifted_by_eV": {"-0.2": 5.97, "-0.1": 6.12, "+0.1": 5.24, "+0.2": 4.46}, "conductivity_over_the_bulk's_if_all_states_had_one_lifetime": 0.982}}, "density_of_states_at_the_chemical_potential_per_eV_and_atom_of_the_conductor": 0.461, "the_bulk's_density_of_states": 0.122}}, "agreement_on_the_conductance_per_area": {"[001]": {"range_across_methods_as_percent_of_their_mean": 7, "it_is": "above the bulk's in every method"}, "[1-10]": {"range_across_methods_as_percent_of_their_mean": 14, "it_is": "above the bulk's in every method"}}, "inside_the_film": {"about": "In r²SCAN. The shares of the conductance along [001] weigh each state by its projections on the atoms' spheres, which favour d orbitals.", "layers": 4, "spacings_of_the_top_layers_in_the_bulk_and_here_A": [[2.079, 2.061], [2.079, 2.061], [2.079, 2.061]], "percent_of_the_conductance_by_layer_from_the_top": [["OsSi", 33.5], ["OsSi", 16.5], ["OsSi", 16.5], ["OsSi", 33.5]]}, "structure_in_r²SCAN": {"repeat_A": [[2.9396, 0.0, 0.0], [0.0, 4.1573, 0.0]], "currents'_directions": {"[001]": [1.0, 0.0, 0.0], "[1-10]": [0.0, 1.0, 0.0]}, "atoms_A": [["Os", 2.89, 0.012, 7.549], ["Si", 1.438, 2.091, 7.406], ["Os", 3.053, 2.091, 9.576], ["Si", 1.468, 0.012, 9.501], ["Os", 2.849, 0.012, 11.562], ["Si", 1.495, 2.09, 11.638], ["Os", 3.012, 2.09, 13.589], ["Si", 1.524, 0.011, 13.733]]}, "run_times": ["r²SCAN relaxation of a bulk crystal, in VASP, 2 runs (2 atoms): 11 to 23 s each on 16 vCPUs (AMD EPYC, Intel Xeon).", "r²SCAN bands of a bulk crystal, in VASP (2 atoms): 184 s on 16 vCPUs (Intel Xeon).", "PBEsol relaxation of a bulk crystal, in VASP, 2 runs (2 atoms): 5 to 8 s each on 16 vCPUs (AMD EPYC).", "PBEsol bands of a bulk crystal, in VASP (2 atoms): 75 s on 16 vCPUs (AMD EPYC).", "RPBE relaxation of a bulk crystal, in VASP, 2 runs (2 atoms): 6 to 12 s each on 16 vCPUs (AMD EPYC).", "RPBE bands of a bulk crystal, in VASP (2 atoms): 102 s on 16 vCPUs (AMD EPYC).", "PBEsol bands with spin–orbit coupling of a bulk crystal, in VASP (2 atoms): 356 s on 16 vCPUs (AMD EPYC).", "PBEsol relaxation of a film, in VASP, 2 runs (8 atoms): 73 to 170 s each on 16 vCPUs (AMD EPYC).", "r²SCAN relaxation of a film, in VASP (8 atoms): 357 s on 16 vCPUs (AMD EPYC).", "r²SCAN single point of a film, in VASP, 2 runs (8 atoms): 384 to 455 s each on 16 vCPUs (AMD EPYC, Intel Xeon).", "r²SCAN bands of a film, in VASP (8 atoms): 6,489 s on 16 vCPUs (AMD EPYC).", "r²SCAN single point of a bulk crystal, in VASP (2 atoms): 52 s on 16 vCPUs (AMD EPYC).", "PBEsol bands of a film, in VASP (8 atoms): 3,817 s on 16 vCPUs (AMD EPYC).", "PBEsol single point of a bulk crystal, in VASP (2 atoms): 32 s on 16 vCPUs (Intel Xeon).", "RPBE bands of a film, in VASP (8 atoms): 3,554 s on 16 vCPUs (AMD EPYC).", "RPBE single point of a bulk crystal, in VASP (2 atoms): 55 s on 16 vCPUs (Intel Xeon).", "PBEsol bands with spin–orbit coupling of a film, in VASP (8 atoms): 10,188 s on 16 vCPUs (AMD EPYC)."]}